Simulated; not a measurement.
{"formula": "Nb2Ga3Al4", "space_group": "C2/m", "property": "relaxed structure and formation energy", "method": {"name": "r²SCAN", "program": "dft", "known_error": "On alloys and other crystals with few anions or none in our tests, it missed measured formation enthalpies by 0.05 eV per atom and volumes by 1.5% on average. Its competing phases and elements may have used any of our builds. Put on one zero, their energies agreed within 0.13 meV per atom in nine of ten, but about one magnetic run in fifty ended in another state."}, "notes": ["A learned potential took the relaxation's first steps, and DFT finished it. No distortion of lower symmetry was looked for, except any that an order of spins or orbitals brings, so the crystal may be unstable against one.", "The hull is built from a list of measured and predicted phases of these elements, in the same method. Most of those were relaxed by a learned potential and then loosely by DFT, which in a few left the potential's cell as it was.", "In our tests the cohesive energies of 22 transition metals missed by 0.4 eV per atom on average, and a compound carries its elements' errors in proportion.", "The states at the Fermi level are averaged over about 0.1 eV.", "A label such as Ga1 counts that element's sites, in the structure's order.", "The formation energy is relative to bcc Nb, α-Ga and fcc Al.", "Our list of phases has no other structure of this formula, so none was compared."], "values": {"formation_energy_eV_per_atom": -0.307, "energy_above_hull_meV_per_atom": 104, "cohesive_energy_eV_per_atom": 4.28, "band_gap_eV": 0.0, "states_at_fermi_level_per_eV_per_atom": 0.35, "unenhanced_sommerfeld_coefficient_mJ_per_K2_per_mol_of_atoms": 0.82, "density_g_per_cm3": 5.8, "volume_Å3_per_atom": 15.99, "magnetic_order": "none", "dimensions_of_bonding": 3, "is_polar": false, "nearest_neighbours_Å": {"Ga–Ga": 2.64, "Nb–Ga": 2.67, "Al–Al": 2.7}, "neighbours": {"Nb": "5 Ga (2 at 2.67 and 3 at 2.82 Å) and 7 Al at 2.83 to 2.96 Å [cuboctahedron]", "Ga1": "4 Nb at 2.67 Å and 8 Al (2 at 2.86, 4 at 2.89 and 2 at 2.90 Å) [cuboctahedron]", "Ga2": "3 Ga (2 at 2.64 and 1 at 3.19 Å), 3 Nb at 2.82 Å and 6 Al at 2.83 to 3.01 Å [cuboctahedron]", "Al1": "3 Al (2 at 2.70 and 1 at 2.88 Å), 3 Nb (2 at 2.83 and 1 at 2.96 Å) and 6 Ga at 2.83 to 3.01 Å [cuboctahedron]", "Al2": "4 Al at 2.70 Å, 4 Ga (1 at 2.86, 2 at 2.89 and 1 at 2.92 Å) and 4 Nb (2 at 2.86, 1 at 2.87 and 1 at 2.94 Å) [cuboctahedron]"}, "shortest_distances_of_other_pairs_Å": {"Nb–Nb": 3.75}, "lowest_mixture_of_other_formulas": [{"formula": "NbGaAl2", "space_group": "I4/mmm", "share_of_atoms": 0.889, "formation_energy_eV_per_atom": -0.462, "structure_is_from": "Alexandria"}, {"formula": "Ga", "share_of_atoms": 0.111}], "energy_above_that_mixture_meV_per_atom": 104}, "structure": {"cell": {"a": 9.447, "b": 3.755, "c": 8.661, "beta": 110.51}, "sites": [["Nb", "4i", 0.3533, 0, 0.7843], ["Ga", "2a", 0, 0, 0], ["Ga", "4i", 0.3203, 0, 0.4476], ["Al", "4i", 0.0195, 0, 0.6728], ["Al", "4i", 0.3229, 0, 0.111]], "relaxed_in": "r²SCAN", "before_relaxation": {"source": "a calculated one from the Alexandria database", "space_group": "C2/m", "cell": {"a": 9.518, "b": 3.777, "c": 8.732, "beta": 110.18}, "sites": [["Nb", "4i", 0.3542, 0, 0.7846], ["Ga", "2a", 0, 0, 0], ["Ga", "4i", 0.3203, 0, 0.4473], ["Al", "4i", 0.0213, 0, 0.6738], ["Al", "4i", 0.3226, 0, 0.1105]]}}, "notes_on_the_results": {"notes": ["No lower state came from starting with parallel or opposed spins."]}, "run_times": {"relaxation_and_ground_state": ["The learned potential PET-MAD, first guess at the structure, which DFT may not use (9 atoms): 10 s on 4 vCPUs (AMD EPYC).", "r²SCAN single point, 3 runs (9 atoms): from 12 s (288 k-points, light settings) to 16 s (72 k-points, spin-polarised) on 4 vCPUs (Intel Xeon), summing to 41 s.", "r²SCAN single point, 8 runs: from 4 s (9 atoms, 240 k-points, spin-polarised, light settings) to 23 s (18 atoms, 144 k-points, spin-polarised, light settings) on 16 vCPUs, summing to 89 s.", "r²SCAN relaxation, 2 runs (9 atoms): 11 s (288 k-points, 8 steps) and 17 s (675 k-points, 7 steps) on 16 vCPUs.", "r²SCAN single point with band energies (9 atoms, 384 k-points, bands at 432 k-points): 12 s on 16 vCPUs (Intel Xeon).", "Together these used 38 vCPU-minutes."]}}